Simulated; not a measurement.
{"material": "amorphous Sn₅₇Ga₃₃Zn₁₀ oxide", "nominal_atomic_percent": {"Ga": 12.07, "O": 63.44, "Sn": 20.84, "Zn": 3.66}, "how_its_cells_were_made": "The learned potential PET-MAD-S 1.6 cooled 6 melts of about 100 atoms (starting temperature 3200 to 3700 K) at 71 to 81 K/ps, with its pressure corrected to DFT's, to 45% of their starting temperature, and then to 300 K in a few ps. VASP, in r²SCAN+rVV10 without spin, then relaxed each glass's atoms and volume at 0 K. Springs kept the hot anions from pairing. So fast a quench leaves more disorder than a real glass has, and the composition may really crystallise or unmix.", "cell": "Number 6 of 6. One cell's values scatter about the glass's.", "atoms_in_the_cell": {"Ga": 12, "O": 62, "Sn": 20, "Zn": 4}, "structure": {"method": "A learned potential's quench, last relaxed in r²SCAN+rVV10 by our DFT code.", "cubic_cell_side_angstrom": 10.523, "positions_angstrom": {"Ga": [[3.12, 5.1, 7.3], [10.2, 6.97, 9.84], [5.22, 2.1, 10.21], [2.11, 0.43, 10.08], [9.18, 0.09, 6.98], [7.17, 8.72, 5.39], [6.22, 10.19, 1.9], [8.57, 6.3, 5.31], [7.34, 1.88, 8.34], [9.24, 3.6, 4.47], [8.24, 1.88, 2.25], [1.35, 7.02, 5.05]], "O": [[3.12, 9.41, 9.36], [0.24, 0.42, 3.82], [1.37, 7.32, 9.03], [9.01, 5.09, 3.33], [8.62, 1.25, 0.52], [5.48, 0.92, 3.16], [5.49, 7.96, 9.59], [4.85, 6.0, 6.15], [4.87, 0.62, 5.89], [2.23, 7.69, 1.18], [8.59, 4.5, 6.08], [2.51, 2.25, 5.76], [4.84, 8.85, 1.88], [5.37, 3.06, 4.69], [0.35, 3.62, 5.3], [4.14, 3.03, 0.82], [3.31, 7.2, 3.61], [9.18, 3.99, 0.48], [1.67, 4.82, 0.68], [4.02, 4.72, 3.28], [10.13, 2.8, 2.58], [2.44, 0.1, 1.45], [10.33, 9.88, 1.43], [1.61, 4.27, 8.1], [6.3, 6.55, 2.63], [0.03, 9.45, 6.42], [7.7, 10.4, 5.8], [3.87, 6.32, 8.43], [2.39, 8.03, 6.34], [0.57, 10.34, 9.22], [7.92, 10.51, 2.92], [9.07, 3.13, 8.42], [9.26, 8.38, 9.2], [2.55, 0.01, 7.02], [0.87, 8.2, 3.64], [6.65, 5.24, 8.02], [8.14, 2.22, 4.13], [8.23, 0.28, 8.55], [5.15, 8.89, 7.33], [7.48, 7.41, 6.62], [5.65, 0.44, 0.33], [6.73, 3.04, 9.64], [9.55, 5.67, 8.69], [7.24, 5.86, 0.34], [4.38, 3.69, 7.25], [10.23, 1.51, 6.57], [2.54, 2.48, 3.05], [6.84, 5.46, 4.75], [6.75, 3.11, 2.02], [4.3, 6.23, 0.66], [2.81, 10.07, 4.32], [5.43, 1.21, 8.46], [10.37, 6.35, 5.96], [1.06, 1.97, 0.27], [8.49, 7.99, 4.26], [10.05, 6.73, 1.1], [3.06, 1.83, 9.16], [5.47, 8.48, 4.68], [7.42, 8.95, 0.91], [2.4, 5.43, 5.63], [6.96, 2.44, 6.63], [1.3, 5.29, 3.24]], "Sn": [[10.37, 4.91, 1.79], [2.16, 3.84, 4.48], [3.24, 7.47, 9.93], [8.99, 9.9, 10.38], [1.32, 8.99, 7.91], [1.19, 0.67, 5.57], [9.66, 9.22, 3.17], [3.94, 9.34, 5.82], [3.85, 1.75, 7.26], [5.76, 7.03, 7.74], [10.32, 4.47, 7.19], [6.51, 1.34, 4.93], [4.81, 2.82, 2.7], [2.86, 8.99, 2.61], [6.19, 4.26, 6.25], [6.1, 7.4, 0.88], [2.84, 5.84, 1.99], [7.97, 4.65, 9.5], [5.13, 6.47, 4.2], [1.02, 1.38, 2.19]], "Zn": [[7.35, 4.95, 2.21], [5.2, 9.9, 9.18], [9.86, 2.41, 10.04], [2.28, 3.44, 10.01]]}}, "density": {"method": "The volume that VASP's r²SCAN+rVV10 gave after the learned potential's quench.", "known_error": "It was 4% from the measured density (root mean square) in 45 oxide glasses and dense films.", "g_per_cm3": 6.36}, "thermal_conductivity": {"method": "Calculated by the harmonic theory of Allen and Feldman, in r²SCAN+rVV10 without spin, by our plane-wave PAW DFT code. That relaxed the cell's atoms again at its volume, to 0.003 eV/Å, and found its force constants by perturbation theory, at 500 eV and Γ. They were interpolated to 4×4×4 wavevectors, with the long-ranged forces of the Born charges. A mode's diffusivity sums its couplings to the others by the heat flux, and we gave that sum's delta function a Gaussian's standard deviation of 1.1 meV, which is four spacings of the lower half of the modes. The modes have Bose–Einstein statistics, and the structure is frozen at every temperature. Anharmonicity, the long free paths of sound waves, any electrons' heat and a film's interfaces are left out.", "known_error": "It usually reads low, and it failed its check on films. For about 55 bulk oxide glasses at room temperature, it gave a median 0.8 of the measured value, and 0.65 to 1.1 for eight in ten. About a quarter of those were measured as diffusivities, which we multiplied by our own heat capacities. For 19 oxide and nitride films the median was 0.8 too, but that range was 0.5 to 1.6, and it predicted the changes between one laboratory's films no better than assuming none. In–Zn and In–Ga–Zn oxides read 0.45 to 0.75, and no oxide of Hf or Zr could be checked. Other temperatures are nearly unchecked, and the cold values can be much lower still, as Si₃N₄'s was at 100 K.", "at_300_k_w_per_m_k": 0.845, "along_x_y_and_z_at_300_k_w_per_m_k": [0.784, 0.878, 0.872], "by_temperature_w_per_m_k": {"100 K": 0.448, "150 K": 0.603, "200 K": 0.712, "250 K": 0.79, "300 K": 0.845, "400 K": 0.913, "500 K": 0.95, "600 K": 0.973}}, "dielectric_response": {"method": "Perturbation theory in r²SCAN+rVV10 by our DFT code, on a shifted 2×2×2 mesh, with the ions' part from the harmonic modes at Γ. One soft mode can dominate that part in a cell.", "known_error": "These weren't themselves checked against measurements. In 356 oxide cells both constants were a median 2% above those of a method in VASP, whose static constant erred by about 25% against measured oxides. That one was 1.6 to 1.8 times too high for five of nine films with much La or Zr, and only 0.4 to 0.6 of the four highest measured constants, those of Nb₂O₅, SrTa₂O₆, LaLuO₃ and a bismuth borate.", "electronic_dielectric_constant": 4.2, "static_dielectric_constant": 15.9, "mean_born_charges_e": {"Ga": 3.08, "O": -2.07, "Sn": 4.13, "Zn": 2.24}}, "run_times": ["r²SCAN+rVV10 relaxation, perturbation theory with a field and Allen–Feldman sums in our DFT code (98 atoms): 510 s on 16 vCPUs (AMD EPYC)."]}